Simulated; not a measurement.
{"formula": "RbPaS3", "space_group": "Pm-3m", "property": "point defect", "of": {"defect": "S vacancy"}, "method": {"name": "DD-RSH-CAM supercell at one k-point, with the atoms held where r²SCAN+rVV10 left them after a search in PBEsol, and corrected for its size", "program": "VASP 6.6.1, with our DFT code for the band gap and the permittivities, and pydefect 0.10.1 for the correction", "known_error": "Seven anion vacancies' levels were 0.2 eV from measured ones on average."}, "notes": ["Charges from +2 to 0 were calculated, in a supercell of 50 atoms whose images lie 11.7 Å apart. There, at one mean-value k-point, away from Γ, VASP relaxed six defect structures with PBEsol, and then, with r²SCAN+rVV10, the best at each charge that the defect held. A relaxation stops, often at its first step in the second functional, once it is predicted to gain under 4 meV more in the first or 8 meV in the second, and that gain is counted. One that runs out of steps may have up to 50 meV left. The size correction (after Kumagai and Oba) uses a static permittivity of 26.", "The remaining notes are on the crystal's structure and ground state.", "Few compounds of Pa have been made, so a missing competing phase is likelier than usual.", "The gap in r²SCAN+rVV10 is typically 20 to 30% too narrow, by our tests.", "With spin–orbit coupling a gap in r²SCAN+rVV10 is usually too narrow, so it needn't be nearer the real one than the gap without."], "caution": "Some of these results are doubtful; see the notes after them.", "values": {"stable_charges": null, "transition_levels": null}, "structure": {"cell": {"a": 5.238}, "sites": [["Rb", "1a", 0, 0, 0], ["Pa", "1b", 0.5, 0.5, 0.5], ["S", "3c", 0, 0.5, 0.5]], "relaxed_in": "r²SCAN+rVV10", "starting_structure": "a calculated one from the Open Quantum Materials Database"}, "ground_state": {"method": "r²SCAN+rVV10", "program": "our DFT code", "energy_above_hull_meV_per_atom": 0, "magnetic_order": "none"}, "notes_on_the_results": {"notes": ["VASP then ran DD-RSH-CAM on three of the defect's structures and on the perfect cell, with the atoms held. Those are the states that were stable in r²SCAN or might become so, and the hybrid hasn't tested any other charge. The valence-band top is the perfect cell's highest level, moved by r²SCAN's step from its k-point to the true top, and the gap of 2.3 eV is DD-RSH-CAM's by our DFT code. These values leave out spin–orbit coupling, which narrows the ground state's gap by 0.28 eV. DD-RSH-CAM's share of exact exchange falls from 100% at short range to 14% at long range, which is the inverse of the crystal's electronic permittivity, and is half way between at 0.4 Å. Where a band edge is made of f levels, DD-RSH-CAM's gap can be far too wide. In our tests of CeO₂ and ThO₂, whose f shells are empty, it is 5.0 and 7.3 eV, where HSE06 gives 3.6 and 6.1.", "Its levels in DD-RSH-CAM aren't settled, since not every run finished soundly.", "Counting from the valence-band top, the study from r²SCAN+rVV10's energies, in HSE06's gap of 2.1 eV, has (+2/+1) at 1.12 eV; (+1/0) at 2.12 eV. That puts (+2/+1) 1.00 eV and (+1/0) 0.01 eV below HSE06's conduction-band bottom.", "These further numbers aren't settled. By DD-RSH-CAM's own states, at +2 and +1, (+2/+1) lies 1.09 eV below the conduction-band bottom."]}, "run_times": {"this_property": ["Our DFT code, r²SCAN DFPT permittivity and Born charges with their ground state (5 atoms, 256 k-points, 256-point k-mesh for the field's response in a reduced basis, 800-point k-mesh for the sum of the electric susceptibility): 2.3 min on 4 vCPUs (Intel Xeon).", "Our DFT code, RPA@r²SCAN dielectric matrix at one q-point with its ground state (5 atoms, 4 k-points, 1,290 empty bands, 150 eV screening cutoff): 12 s on 16 vCPUs (Intel Xeon).", "Our DFT code, DD-RSH-CAM single point (5 atoms, 5×5×5 k-mesh): 22 s on 16 vCPUs (Intel Xeon).", "Our DFT code, DD-RSH-CAM's screened stand-in single point with band energies (5 atoms, 5×5×5 k-mesh, bands at 1 k-point): 21 s on 16 vCPUs (Intel Xeon).", "Our DFT code, r²SCAN single point, 2 runs (5 atoms): 4 s (54 k-points) and 6 s (256 k-points) on 4 vCPUs (AMD EPYC).", "Our DFT code, r²SCAN single point with band energies, 3 runs (5 atoms): from 4 s (54 k-points, bands at 9 k-points) to 6 s (128 k-points, bands at 4 k-points) on 4 vCPUs, summing to 16 s.", "Our DFT code, HSE06 single point (5 atoms, 54 k-points): 8 s on 16 vCPUs (Intel Xeon).", "Our DFT code, r²SCAN DFPT Γ-point phonons, permittivity and Born charges with their ground state (5 atoms, 5×5×5 k-mesh, 6×6×6 k-mesh for the field's response in a reduced basis, 10×10×10 k-mesh for the sum of the electric susceptibility): 2.3 min on 4 vCPUs (Intel Xeon).", "pydefect, finite-size charge corrections, 7 runs: 1 to 3 s each on 4 vCPUs (AMD EPYC), summing to 15 s.", "Its runs, timed or not, include those on the perfect crystal, and the semilocal search for the defect's structures."]}}